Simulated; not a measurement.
{"material": "amorphous Dy₀.₉Al₀.₁O₁.₅ on GaN", "family": "amorphous insulators on GaN and silicon carbide", "design": {"channel": "GaN", "host": "Dy", "guest": "Al", "share": 0.1, "nitrogen": 0}, "what": "one periodic stack of amorphous Dy₀.₉Al₀.₁O₁.₅ and GaN(0001), with two interfaces", "formula": "Al4Dy38Ga120H18N120O72", "method": "Quenched from the melt with the learned potential PET-MAD, and partly relaxed in r²SCAN (our DFT code) with the channel's inner planes held. The barriers use this stack's line-up, HSE06 edges for the channel, and dielectric-dependent PBE0 edges for the vibrating glass. The channel is two mirrored halves, whose backs are capped with hydrogen and face each other across a gap.", "check_against_measurements": {"summary": "Barriers for holes were compared with 18 photoemission values from three groups, mostly of simple oxides on GaN. A change of insulator within one group's values was 0.63 eV off, against 1.03 eV for predicting no change, but among the metal oxides alone it was hardly better than predicting no change. Barriers for electrons failed the same check (1.6 eV off, no better than no change), and oxynitrides, the interface's own dipole and the other properties are unchecked.", "properties": {"barrier for holes": {"bar": "missed, with an error in a change of 0.63 eV, where 0.5 was allowed and predicting no change gives 1.03", "least_change_taken_as_resolved": "0.65 eV"}}, "failed": {"barrier for electrons": "an error in a change of 1.63 eV, against a bar of 0.50 and 1.60 for predicting no change"}}, "known_limit": "Against 12 measured cases on GaN and SiC, ten of this method's conduction edges were within about 0.8 eV, as often high as low. MgO's was about 3 eV too low, and that of an oxide of Al and Ti 1.5 eV too high. So a change in the barrier for electrons between insulators was no better than predicting none. Where our DFT code holds a lanthanide's 4f shell in the core, it uses pslibrary's PAW files with an added f projector. That projector was set by agreement with VASP, so a repeat in VASP isn't wholly independent.", "caveats": ["The learned potential treated Dy as Y. DFT has Dy with its 4f shell in the core, so the edges leave out any 4f levels.", "By our own rule, a cell is partly crystallised if its cations' strongest Bragg peak is over half a perfect crystal's. Glassy ones have 0.15 to 0.4 of it, and some lie between.", "The hybrid's gaps of these glasses can miss those of real films by about 2 eV either way. Silica's is 9.9 eV against a measured 8.9 (Afanas'ev and Stesmans, 2000), and MgO's barriers on GaN are 2.3 eV for holes and 0.1 for electrons, against a measured 1.2 and 2.8 (Supardan and colleagues, 2019)."], "quench_ps": 13.8, "partly_crystallised": false, "strongest_bragg_peak_of_the_cations": 0.203, "barriers_ev": {"electrons": 0.757, "holes": 1.684}, "r2scan_gap_at_one_k_point_ev": 1.966, "largest_force_left_ev_angstrom": 0.055, "structure_from_learned_potential": {"lattice_angstrom": [[9.567, 5.524, 0.0], [-9.567, 5.524, 0.0], [0.0, 0.0, 45.779]], "sites_fractional": [["Ga", 0.0027, 0.4996, 0.6152], ["Ga", 0.1615, 0.8275, 0.6146], ["Ga", 0.9993, 0.0004, 0.6103], ["Ga", 0.1721, 0.3371, 0.612], ["Ga", 0.3328, 0.6674, 0.6145], ["Ga", 0.3327, 0.1663, 0.615], ["Ga", 0.5051, 0.5012, 0.6119], ["Ga", 0.6673, 0.8321, 0.6143], ["Ga", 0.5044, 0.9991, 0.6139], ["Ga", 0.665, 0.3279, 0.613], ["Ga", 0.8375, 0.6691, 0.6043], ["Ga", 0.8342, 0.1655, 0.6135], ["N", 0.1651, 0.6643, 0.5994], ["N", 0.3319, 0.9975, 0.6013], ["N", 0.1699, 0.1683, 0.5988], ["N", 0.3394, 0.5051, 0.5988], ["N", 0.5012, 0.8312, 0.5995], ["N", 0.499, 0.3297, 0.599], ["N", 0.6702, 0.6693, 0.598], ["N", 0.83, 0.9974, 0.5983], ["N", 0.6688, 0.1653, 0.5983], ["N", 0.8346, 0.4986, 0.5998], ["N", 0.0034, 0.8344, 0.5966], ["N", 0.002, 0.3348, 0.5993], ["Ga", 0.1665, 0.6662, 0.5569], ["Ga", 0.3333, 0.9998, 0.5575], ["Ga", 0.1682, 0.1676, 0.5562], ["Ga", 0.3339, 0.5014, 0.5564], ["Ga", 0.4999, 0.8329, 0.5569], ["Ga", 0.4993, 0.332, 0.5565], ["Ga", 0.6653, 0.6676, 0.5551], ["Ga", 0.832, 0.9996, 0.5562], ["Ga", 0.6669, 0.1657, 0.5563], ["Ga", 0.8338, 0.4974, 0.5558], ["Ga", 0.0026, 0.8352, 0.5545], ["Ga", 0.0, 0.3334, 0.5567], ["N", 0.0, 0.5, 0.5422], ["N", 0.1667, 0.8333, 0.5422], ["N", 0.0, 0.0, 0.5422], ["N", 0.1667, 0.3333, 0.5422], ["N", 0.3333, 0.6667, 0.5422], ["N", 0.3333, 0.1667, 0.5422], ["N", 0.5, 0.5, 0.5422], ["N", 0.6667, 0.8333, 0.5422], ["N", 0.5, 0.0, 0.5422], ["N", 0.6667, 0.3333, 0.5422], ["N", 0.8333, 0.6667, 0.5422], ["N", 0.8333, 0.1667, 0.5422], ["Ga", 0.0, 0.5, 0.4994], ["Ga", 0.1667, 0.8333, 0.4994], ["Ga", 0.0, 0.0, 0.4994], ["Ga", 0.1667, 0.3333, 0.4994], ["Ga", 0.3333, 0.6667, 0.4994], ["Ga", 0.3333, 0.1667, 0.4994], ["Ga", 0.5, 0.5, 0.4994], ["Ga", 0.6667, 0.8333, 0.4994], ["Ga", 0.5, 0.0, 0.4994], ["Ga", 0.6667, 0.3333, 0.4994], ["Ga", 0.8333, 0.6667, 0.4994], ["Ga", 0.8333, 0.1667, 0.4994], ["N", 0.1667, 0.6667, 0.4854], ["N", 0.3333, 1.0, 0.4854], ["N", 0.1667, 0.1667, 0.4854], ["N", 0.3333, 0.5, 0.4854], ["N", 0.5, 0.8333, 0.4854], ["N", 0.5, 0.3333, 0.4854], ["N", 0.6667, 0.6667, 0.4854], ["N", 0.8333, 1.0, 0.4854], ["N", 0.6667, 0.1667, 0.4854], ["N", 0.8333, 0.5, 0.4854], ["N", 0.0, 0.8333, 0.4854], ["N", 1.0, 0.3333, 0.4854], ["Ga", 0.1667, 0.6667, 0.4427], ["Ga", 0.3333, 1.0, 0.4427], ["Ga", 0.1667, 0.1667, 0.4427], ["Ga", 0.3333, 0.5, 0.4427], ["Ga", 0.5, 0.8333, 0.4427], ["Ga", 0.5, 0.3333, 0.4427], ["Ga", 0.6667, 0.6667, 0.4427], ["Ga", 0.8333, 1.0, 0.4427], ["Ga", 0.6667, 0.1667, 0.4427], ["Ga", 0.8333, 0.5, 0.4427], ["Ga", 0.0, 0.8333, 0.4427], ["Ga", 1.0, 0.3333, 0.4427], ["N", 0.0, 0.5, 0.4287], ["N", 0.1667, 0.8333, 0.4287], ["N", 0.0, 0.0, 0.4287], ["N", 0.1667, 0.3333, 0.4287], ["N", 0.3333, 0.6667, 0.4287], ["N", 0.3333, 0.1667, 0.4287], ["N", 0.5, 0.5, 0.4287], ["N", 0.6667, 0.8333, 0.4287], ["N", 0.5, 0.0, 0.4287], ["N", 0.6667, 0.3333, 0.4287], ["N", 0.8333, 0.6667, 0.4287], ["N", 0.8333, 0.1667, 0.4287], ["Ga", 0.0, 0.5, 0.386], ["Ga", 0.1667, 0.8333, 0.386], ["Ga", 0.0, 0.0, 0.386], ["Ga", 0.1667, 0.3333, 0.386], ["Ga", 0.3333, 0.6667, 0.386], ["Ga", 0.3333, 0.1667, 0.386], ["Ga", 0.5, 0.5, 0.386], ["Ga", 0.6667, 0.8333, 0.386], ["Ga", 0.5, 0.0, 0.386], ["Ga", 0.6667, 0.3333, 0.386], ["Ga", 0.8333, 0.6667, 0.386], ["Ga", 0.8333, 0.1667, 0.386], ["N", 0.1667, 0.6667, 0.372], ["N", 0.3333, 1.0, 0.372], ["N", 0.1667, 0.1667, 0.372], ["N", 0.3333, 0.5, 0.372], ["N", 0.5, 0.8333, 0.372], ["N", 0.5, 0.3333, 0.372], ["N", 0.6667, 0.6667, 0.372], ["N", 0.8333, 1.0, 0.372], ["N", 0.6667, 0.1667, 0.372], ["N", 0.8333, 0.5, 0.372], ["N", 0.0, 0.8333, 0.372], ["N", 1.0, 0.3333, 0.372], ["H", 0.3333, 1.0, 0.3497], ["H", 0.1667, 0.1667, 0.3497], ["H", 0.3333, 0.5, 0.3497], ["H", 0.5, 0.8333, 0.3497], ["H", 0.6667, 0.6667, 0.3497], ["H", 0.6667, 0.1667, 0.3497], ["H", 0.8333, 0.5, 0.3497], ["H", 0.0, 0.8333, 0.3497], ["H", 1.0, 0.3333, 0.3497], ["Ga", 0.0005, 0.4996, 0.0025], ["Ga", 0.1584, 0.8262, 0.9986], ["Ga", 0.0008, 0.0015, 0.9991], ["Ga", 0.1697, 0.3396, 0.9984], ["Ga", 0.3379, 0.674, 0.0004], ["Ga", 0.3346, 0.1775, 0.9992], ["Ga", 0.5028, 0.508, 0.9963], ["Ga", 0.6669, 0.8378, 0.9995], ["Ga", 0.4966, 0.0012, 0.9992], ["Ga", 0.6682, 0.3424, 0.0003], ["Ga", 0.8315, 0.6714, 0.0038], ["Ga", 0.8341, 0.1689, 0.9996], ["N", 0.1686, 0.6684, 0.0146], ["N", 0.3291, 0.0026, 0.0118], ["N", 0.1654, 0.171, 0.013], ["N", 0.3347, 0.5041, 0.0129], ["N", 0.5026, 0.8403, 0.0142], ["N", 0.5007, 0.3407, 0.0134], ["N", 0.6626, 0.6706, 0.0145], ["N", 0.8345, 0.0026, 0.0136], ["N", 0.6652, 0.1696, 0.0127], ["N", 0.8352, 0.5043, 0.0154], ["N", 0.0016, 0.8384, 0.0148], ["N", 0.0011, 0.3321, 0.0143], ["Ga", 0.1675, 0.6675, 0.0569], ["Ga", 0.3326, 0.0004, 0.0556], ["Ga", 0.1664, 0.1673, 0.056], ["Ga", 0.3339, 0.5002, 0.0558], ["Ga", 0.5007, 0.8344, 0.0567], ["Ga", 0.5, 0.3349, 0.0561], ["Ga", 0.6646, 0.6666, 0.0567], ["Ga", 0.8336, 0.0001, 0.0562], ["Ga", 0.6665, 0.1669, 0.056], ["Ga", 0.8334, 0.5001, 0.0575], ["Ga", 0.0012, 0.8348, 0.057], ["Ga", 0.0006, 0.3325, 0.0567], ["N", 0.0, 0.5, 0.0707], ["N", 0.1667, 0.8333, 0.0707], ["N", 0.0, 0.0, 0.0707], ["N", 0.1667, 0.3333, 0.0707], ["N", 0.3333, 0.6667, 0.0707], ["N", 0.3333, 0.1667, 0.0707], ["N", 0.5, 0.5, 0.0707], ["N", 0.6667, 0.8333, 0.0707], ["N", 0.5, 0.0, 0.0707], ["N", 0.6667, 0.3333, 0.0707], ["N", 0.8333, 0.6667, 0.0707], ["N", 0.8333, 0.1667, 0.0707], ["Ga", 0.0, 0.5, 0.1135], ["Ga", 0.1667, 0.8333, 0.1135], ["Ga", 0.0, 0.0, 0.1135], ["Ga", 0.1667, 0.3333, 0.1135], ["Ga", 0.3333, 0.6667, 0.1135], ["Ga", 0.3333, 0.1667, 0.1135], ["Ga", 0.5, 0.5, 0.1135], ["Ga", 0.6667, 0.8333, 0.1135], ["Ga", 0.5, 0.0, 0.1135], ["Ga", 0.6667, 0.3333, 0.1135], ["Ga", 0.8333, 0.6667, 0.1135], ["Ga", 0.8333, 0.1667, 0.1135], ["N", 0.1667, 0.6667, 0.1274], ["N", 0.3333, 1.0, 0.1274], ["N", 0.1667, 0.1667, 0.1274], ["N", 0.3333, 0.5, 0.1274], ["N", 0.5, 0.8333, 0.1274], ["N", 0.5, 0.3333, 0.1274], ["N", 0.6667, 0.6667, 0.1274], ["N", 0.8333, 1.0, 0.1274], ["N", 0.6667, 0.1667, 0.1274], ["N", 0.8333, 0.5, 0.1274], ["N", 0.0, 0.8333, 0.1274], ["N", 1.0, 0.3333, 0.1274], ["Ga", 0.1667, 0.6667, 0.1702], ["Ga", 0.3333, 1.0, 0.1702], ["Ga", 0.1667, 0.1667, 0.1702], ["Ga", 0.3333, 0.5, 0.1702], ["Ga", 0.5, 0.8333, 0.1702], ["Ga", 0.5, 0.3333, 0.1702], ["Ga", 0.6667, 0.6667, 0.1702], ["Ga", 0.8333, 1.0, 0.1702], ["Ga", 0.6667, 0.1667, 0.1702], ["Ga", 0.8333, 0.5, 0.1702], ["Ga", 0.0, 0.8333, 0.1702], ["Ga", 1.0, 0.3333, 0.1702], ["N", 0.0, 0.5, 0.1842], ["N", 0.1667, 0.8333, 0.1842], ["N", 0.0, 0.0, 0.1842], ["N", 0.1667, 0.3333, 0.1842], ["N", 0.3333, 0.6667, 0.1842], ["N", 0.3333, 0.1667, 0.1842], ["N", 0.5, 0.5, 0.1842], ["N", 0.6667, 0.8333, 0.1842], ["N", 0.5, 0.0, 0.1842], ["N", 0.6667, 0.3333, 0.1842], ["N", 0.8333, 0.6667, 0.1842], ["N", 0.8333, 0.1667, 0.1842], ["Ga", 0.0, 0.5, 0.2269], ["Ga", 0.1667, 0.8333, 0.2269], ["Ga", 0.0, 0.0, 0.2269], ["Ga", 0.1667, 0.3333, 0.2269], ["Ga", 0.3333, 0.6667, 0.2269], ["Ga", 0.3333, 0.1667, 0.2269], ["Ga", 0.5, 0.5, 0.2269], ["Ga", 0.6667, 0.8333, 0.2269], ["Ga", 0.5, 0.0, 0.2269], ["Ga", 0.6667, 0.3333, 0.2269], ["Ga", 0.8333, 0.6667, 0.2269], ["Ga", 0.8333, 0.1667, 0.2269], ["N", 0.1667, 0.6667, 0.2409], ["N", 0.3333, 1.0, 0.2409], ["N", 0.1667, 0.1667, 0.2409], ["N", 0.3333, 0.5, 0.2409], ["N", 0.5, 0.8333, 0.2409], ["N", 0.5, 0.3333, 0.2409], ["N", 0.6667, 0.6667, 0.2409], ["N", 0.8333, 1.0, 0.2409], ["N", 0.6667, 0.1667, 0.2409], ["N", 0.8333, 0.5, 0.2409], ["N", 0.0, 0.8333, 0.2409], ["N", 1.0, 0.3333, 0.2409], ["H", 0.3333, 1.0, 0.2632], ["H", 0.1667, 0.1667, 0.2632], ["H", 0.3333, 0.5, 0.2632], ["H", 0.5, 0.8333, 0.2632], ["H", 0.6667, 0.6667, 0.2632], ["H", 0.6667, 0.1667, 0.2632], ["H", 0.8333, 0.5, 0.2632], ["H", 0.0, 0.8333, 0.2632], ["H", 1.0, 0.3333, 0.2632], ["O", 0.8608, 0.1615, 0.6527], ["O", 0.6781, 0.9774, 0.7094], ["O", 0.7011, 0.6064, 0.7501], ["O", 0.5413, 0.5092, 0.6507], ["O", 0.6083, 0.7588, 0.8881], ["O", 0.3447, 0.7633, 0.7241], ["Dy", 0.5037, 0.1503, 0.6805], ["Dy", 0.0032, 0.1737, 0.9343], ["O", 0.3129, 0.9445, 0.6919], ["Dy", 0.027, 0.3199, 0.6797], ["O", 0.4751, 0.6164, 0.7003], ["O", 0.1431, 0.8089, 0.9586], ["Dy", 0.2914, 0.0006, 0.9401], ["O", 0.9517, 0.189, 0.7571], ["O", 0.164, 0.1929, 0.8961], ["O", 0.6699, 0.312, 0.6523], ["O", 0.8276, 0.681, 0.9641], ["Dy", 0.8711, 0.5475, 0.9395], ["O", 0.9987, 0.636, 0.7828], ["Dy", 0.216, 0.6967, 0.8064], ["Dy", 0.7787, 0.7542, 0.8634], ["O", 0.4539, 0.7352, 0.8146], ["O", 0.1905, 0.9553, 0.8964], ["Al", 0.6081, 0.3214, 0.8857], ["Dy", 0.1925, 0.9978, 0.816], ["Dy", 0.0854, 0.7374, 0.878], ["O", 0.4869, 0.0012, 0.9572], ["Dy", 0.9065, 0.0639, 0.798], ["O", 0.8781, 0.8166, 0.7007], ["O", 0.6702, 0.8498, 0.9588], ["Dy", 0.1237, 0.1545, 0.7419], ["O", 0.7632, 0.377, 0.9045], ["O", 0.1434, 0.4822, 0.7121], ["O", 0.139, 0.9623, 0.7351], ["O", 0.0382, 0.5593, 0.9055], ["O", 0.3377, 0.9536, 0.788], ["O", 0.846, 0.3114, 0.7114], ["O", 0.4356, 0.508, 0.7761], ["O", 0.3338, 0.4175, 0.8421], ["Dy", 0.1653, 0.6805, 0.6848], ["Dy", 0.8163, 0.4796, 0.8116], ["Dy", 0.532, 0.3856, 0.7479], ["O", 0.6029, 0.4179, 0.7008], ["O", 0.3281, 0.1913, 0.9585], ["O", 0.6643, 0.8134, 0.6553], ["Dy", 0.3941, 0.6447, 0.8655], ["O", 0.1742, 0.3501, 0.9563], ["Al", 0.0755, 0.0157, 0.8846], ["O", 0.7963, 0.3223, 0.7788], ["O", 0.1899, 0.5352, 0.8373], ["O", 0.687, 0.3636, 0.9605], ["O", 0.6561, 0.3069, 0.8486], ["O", 0.1838, 0.5282, 0.7736], ["Dy", 0.554, 0.1461, 0.8042], ["Dy", 0.9864, 0.4612, 0.7495], ["O", 0.4826, 0.1718, 0.9052], ["Dy", 0.416, 0.9992, 0.8724], ["Dy", 0.6519, 0.6917, 0.7888], ["O", 0.3397, 0.7855, 0.893], ["Dy", 0.1335, 0.3351, 0.8671], ["O", 0.1553, 0.164, 0.7923], ["Dy", 0.1257, 0.968, 0.681], ["O", 0.8817, 0.7097, 0.8999], ["O", 0.5299, 0.0054, 0.6533], ["O", 0.9032, 0.984, 0.8964], ["O", 0.6252, 0.0311, 0.9013], ["Al", 0.5918, 0.904, 0.8169], ["O", 0.9931, 0.0005, 0.9578], ["Dy", 0.5142, 0.8335, 0.9287], ["O", 0.968, 0.1933, 0.8369], ["Dy", 0.4952, 0.8311, 0.6831], ["O", 0.2019, 0.3622, 0.6516], ["O", 0.3239, 0.3341, 0.7277], ["O", 0.225, 0.8372, 0.841], ["Dy", 0.6664, 0.6449, 0.6873], ["O", 0.6583, 0.0082, 0.7853], ["O", 0.3209, 0.6884, 0.6541], ["Dy", 0.3655, 0.3753, 0.6787], ["O", 0.5773, 0.0182, 0.8408], ["O", 0.3827, 0.1379, 0.8364], ["O", 0.8349, 0.1694, 0.9587], ["O", 0.3339, 0.1728, 0.6574], ["O", 0.9343, 0.2784, 0.8912], ["Dy", 0.9299, 0.7577, 0.7448], ["O", 0.738, 0.8963, 0.8308], ["Dy", 0.1847, 0.5468, 0.9367], ["Dy", 0.8204, 0.8208, 0.935], ["O", 0.0586, 0.1433, 0.6972], ["O", 0.9897, 0.9748, 0.6487], ["O", 0.8708, 0.8671, 0.778], ["O", 0.9753, 0.6135, 0.7162], ["O", 0.6995, 0.5998, 0.8259], ["Dy", 0.7317, 0.1354, 0.7428], ["O", 0.0014, 0.4896, 0.9628], ["O", 0.536, 0.429, 0.8844], ["O", 0.0201, 0.921, 0.8508], ["O", 0.1046, 0.7932, 0.6529], ["O", 0.3546, 0.6986, 0.9602], ["Dy", 0.7813, 0.0644, 0.8692], ["O", 0.5249, 0.1516, 0.7338], ["O", 0.9961, 0.4915, 0.6563], ["O", 0.936, 0.5312, 0.8522], ["O", 0.5005, 0.5171, 0.9566], ["Al", 0.9124, 0.4253, 0.8831], ["Dy", 0.3353, 0.5657, 0.7371], ["Dy", 0.812, 0.4479, 0.6854], ["O", 0.2861, 0.4903, 0.9004], ["Dy", 0.2354, 0.4005, 0.8011], ["O", 0.5675, 0.3427, 0.7931], ["Dy", 0.4999, 0.3795, 0.8363], ["Dy", 0.3339, 0.9473, 0.7397], ["Dy", 0.3847, 0.3688, 0.9259], ["Dy", 0.844, 0.9887, 0.6796], ["Dy", 0.6678, 0.1857, 0.9373]]}, "structure_after_r2scan": {"lattice_angstrom": [[9.567, 5.524, 0.0], [-9.567, 5.524, 0.0], [0.0, 0.0, 45.779]], "sites_fractional": [["Ga", 0.0029, 0.4986, 0.6153], ["Ga", 0.1604, 0.8257, 0.6147], ["Ga", 0.9983, 0.9984, 0.6111], ["Ga", 0.172, 0.336, 0.612], ["Ga", 0.3332, 0.6664, 0.6145], ["Ga", 0.3321, 0.1649, 0.6154], ["Ga", 0.5027, 0.498, 0.6113], ["Ga", 0.6674, 0.8327, 0.614], ["Ga", 0.5041, 0.9979, 0.6136], ["Ga", 0.6646, 0.3273, 0.6137], ["Ga", 0.8379, 0.6687, 0.6046], ["Ga", 0.8343, 0.1641, 0.6139], ["N", 0.1653, 0.6634, 0.5995], ["N", 0.3315, 0.9965, 0.6015], ["N", 0.1691, 0.1665, 0.5992], ["N", 0.3384, 0.5038, 0.5986], ["N", 0.5011, 0.8306, 0.5993], ["N", 0.4985, 0.3274, 0.599], ["N", 0.6694, 0.6678, 0.5983], ["N", 0.8306, 0.9971, 0.5983], ["N", 0.6692, 0.1653, 0.5987], ["N", 0.8343, 0.4975, 0.6001], ["N", 0.0035, 0.834, 0.5967], ["N", 0.0019, 0.3336, 0.5996], ["Ga", 0.1666, 0.6662, 0.5569], ["Ga", 0.3332, 0.9998, 0.5576], ["Ga", 0.168, 0.1673, 0.5565], ["Ga", 0.3336, 0.5013, 0.5563], ["Ga", 0.4998, 0.8329, 0.5568], ["Ga", 0.4992, 0.3314, 0.5565], ["Ga", 0.6654, 0.6676, 0.5553], ["Ga", 0.8323, 0.9998, 0.5562], ["Ga", 0.6672, 0.1659, 0.5565], ["Ga", 0.8337, 0.4972, 0.556], ["Ga", 0.0027, 0.8353, 0.5547], ["Ga", 1.0, 0.3332, 0.5568], ["N", 0.0, 0.5, 0.5422], ["N", 0.1667, 0.8333, 0.5422], ["N", 0.0, 0.0, 0.5422], ["N", 0.1667, 0.3333, 0.5422], ["N", 0.3333, 0.6667, 0.5422], ["N", 0.3333, 0.1667, 0.5422], ["N", 0.5, 0.5, 0.5422], ["N", 0.6667, 0.8333, 0.5422], ["N", 0.5, 0.0, 0.5422], ["N", 0.6667, 0.3333, 0.5422], ["N", 0.8333, 0.6667, 0.5422], ["N", 0.8333, 0.1667, 0.5422], ["Ga", 0.0, 0.5, 0.4994], ["Ga", 0.1667, 0.8333, 0.4994], ["Ga", 0.0, 0.0, 0.4994], ["Ga", 0.1667, 0.3333, 0.4994], ["Ga", 0.3333, 0.6667, 0.4994], ["Ga", 0.3333, 0.1667, 0.4994], ["Ga", 0.5, 0.5, 0.4994], ["Ga", 0.6667, 0.8333, 0.4994], ["Ga", 0.5, 0.0, 0.4994], ["Ga", 0.6667, 0.3333, 0.4994], ["Ga", 0.8333, 0.6667, 0.4994], ["Ga", 0.8333, 0.1667, 0.4994], ["N", 0.1667, 0.6667, 0.4854], ["N", 0.3333, 1.0, 0.4854], ["N", 0.1667, 0.1667, 0.4854], ["N", 0.3333, 0.5, 0.4854], ["N", 0.5, 0.8333, 0.4854], ["N", 0.5, 0.3333, 0.4854], ["N", 0.6667, 0.6667, 0.4854], ["N", 0.8333, 1.0, 0.4854], ["N", 0.6667, 0.1667, 0.4854], ["N", 0.8333, 0.5, 0.4854], ["N", 0.0, 0.8333, 0.4854], ["N", 1.0, 0.3333, 0.4854], ["Ga", 0.1667, 0.6667, 0.4427], ["Ga", 0.3333, 1.0, 0.4427], ["Ga", 0.1667, 0.1667, 0.4427], ["Ga", 0.3333, 0.5, 0.4427], ["Ga", 0.5, 0.8333, 0.4427], ["Ga", 0.5, 0.3333, 0.4427], ["Ga", 0.6667, 0.6667, 0.4427], ["Ga", 0.8333, 1.0, 0.4427], ["Ga", 0.6667, 0.1667, 0.4427], ["Ga", 0.8333, 0.5, 0.4427], ["Ga", 0.0, 0.8333, 0.4427], ["Ga", 1.0, 0.3333, 0.4427], ["N", 0.0, 0.5, 0.4287], ["N", 0.1667, 0.8333, 0.4287], ["N", 0.0, 0.0, 0.4287], ["N", 0.1667, 0.3333, 0.4287], ["N", 0.3333, 0.6667, 0.4287], ["N", 0.3333, 0.1667, 0.4287], ["N", 0.5, 0.5, 0.4287], ["N", 0.6667, 0.8333, 0.4287], ["N", 0.5, 0.0, 0.4287], ["N", 0.6667, 0.3333, 0.4287], ["N", 0.8333, 0.6667, 0.4287], ["N", 0.8333, 0.1667, 0.4287], ["Ga", 0.0, 0.5, 0.386], ["Ga", 0.1667, 0.8333, 0.386], ["Ga", 0.0, 0.0, 0.386], ["Ga", 0.1667, 0.3333, 0.386], ["Ga", 0.3333, 0.6667, 0.386], ["Ga", 0.3333, 0.1667, 0.386], ["Ga", 0.5, 0.5, 0.386], ["Ga", 0.6667, 0.8333, 0.386], ["Ga", 0.5, 0.0, 0.386], ["Ga", 0.6667, 0.3333, 0.386], ["Ga", 0.8333, 0.6667, 0.386], ["Ga", 0.8333, 0.1667, 0.386], ["N", 0.1667, 0.6667, 0.372], ["N", 0.3333, 1.0, 0.372], ["N", 0.1667, 0.1667, 0.372], ["N", 0.3333, 0.5, 0.372], ["N", 0.5, 0.8333, 0.372], ["N", 0.5, 0.3333, 0.372], ["N", 0.6667, 0.6667, 0.372], ["N", 0.8333, 1.0, 0.372], ["N", 0.6667, 0.1667, 0.372], ["N", 0.8333, 0.5, 0.372], ["N", 0.0, 0.8333, 0.372], ["N", 1.0, 0.3333, 0.372], ["H", 0.3333, 1.0, 0.3497], ["H", 0.1667, 0.1667, 0.3497], ["H", 0.3333, 0.5, 0.3497], ["H", 0.5, 0.8333, 0.3497], ["H", 0.6667, 0.6667, 0.3497], ["H", 0.6667, 0.1667, 0.3497], ["H", 0.8333, 0.5, 0.3497], ["H", 0.0, 0.8333, 0.3497], ["H", 1.0, 0.3333, 0.3497], ["Ga", 0.9999, 0.499, 0.0021], ["Ga", 0.1578, 0.825, 0.999], ["Ga", 0.9999, 0.0005, 0.9994], ["Ga", 0.1683, 0.3379, 0.9982], ["Ga", 0.3356, 0.6711, 0.0002], ["Ga", 0.3328, 0.1751, 0.9994], ["Ga", 0.5013, 0.5053, 0.9967], ["Ga", 0.6659, 0.8354, 0.9998], ["Ga", 0.4946, 0.9981, 0.9997], ["Ga", 0.6669, 0.34, 0.0006], ["Ga", 0.831, 0.6692, 0.0037], ["Ga", 0.8342, 0.1672, 1.0], ["N", 0.1677, 0.6668, 0.0147], ["N", 0.3284, 0.0014, 0.0123], ["N", 0.1643, 0.1701, 0.0131], ["N", 0.3334, 0.502, 0.013], ["N", 0.501, 0.8371, 0.0142], ["N", 0.4996, 0.3384, 0.0136], ["N", 0.6621, 0.6685, 0.0145], ["N", 0.8336, 0.0007, 0.0138], ["N", 0.6646, 0.1672, 0.0128], ["N", 0.8345, 0.5024, 0.0154], ["N", 0.0003, 0.8371, 0.0148], ["N", 0.0007, 0.3316, 0.0142], ["Ga", 0.1673, 0.6672, 0.0568], ["Ga", 0.3324, 0.0002, 0.0557], ["Ga", 0.1661, 0.1674, 0.0561], ["Ga", 0.3335, 0.4999, 0.0558], ["Ga", 0.5003, 0.8338, 0.0567], ["Ga", 0.4998, 0.3346, 0.0562], ["Ga", 0.6646, 0.6663, 0.0567], ["Ga", 0.8335, 0.9998, 0.0564], ["Ga", 0.6664, 0.1666, 0.0561], ["Ga", 0.8335, 0.5, 0.0574], ["Ga", 0.0009, 0.8347, 0.057], ["Ga", 0.0007, 0.3327, 0.0566], ["N", 0.0, 0.5, 0.0707], ["N", 0.1667, 0.8333, 0.0707], ["N", 0.0, 0.0, 0.0707], ["N", 0.1667, 0.3333, 0.0707], ["N", 0.3333, 0.6667, 0.0707], ["N", 0.3333, 0.1667, 0.0707], ["N", 0.5, 0.5, 0.0707], ["N", 0.6667, 0.8333, 0.0707], ["N", 0.5, 0.0, 0.0707], ["N", 0.6667, 0.3333, 0.0707], ["N", 0.8333, 0.6667, 0.0707], ["N", 0.8333, 0.1667, 0.0707], ["Ga", 0.0, 0.5, 0.1135], ["Ga", 0.1667, 0.8333, 0.1135], ["Ga", 0.0, 0.0, 0.1135], ["Ga", 0.1667, 0.3333, 0.1135], ["Ga", 0.3333, 0.6667, 0.1135], ["Ga", 0.3333, 0.1667, 0.1135], ["Ga", 0.5, 0.5, 0.1135], ["Ga", 0.6667, 0.8333, 0.1135], ["Ga", 0.5, 0.0, 0.1135], ["Ga", 0.6667, 0.3333, 0.1135], ["Ga", 0.8333, 0.6667, 0.1135], ["Ga", 0.8333, 0.1667, 0.1135], ["N", 0.1667, 0.6667, 0.1274], ["N", 0.3333, 1.0, 0.1274], ["N", 0.1667, 0.1667, 0.1274], ["N", 0.3333, 0.5, 0.1274], ["N", 0.5, 0.8333, 0.1274], ["N", 0.5, 0.3333, 0.1274], ["N", 0.6667, 0.6667, 0.1274], ["N", 0.8333, 1.0, 0.1274], ["N", 0.6667, 0.1667, 0.1274], ["N", 0.8333, 0.5, 0.1274], ["N", 0.0, 0.8333, 0.1274], ["N", 1.0, 0.3333, 0.1274], ["Ga", 0.1667, 0.6667, 0.1702], ["Ga", 0.3333, 1.0, 0.1702], ["Ga", 0.1667, 0.1667, 0.1702], ["Ga", 0.3333, 0.5, 0.1702], ["Ga", 0.5, 0.8333, 0.1702], ["Ga", 0.5, 0.3333, 0.1702], ["Ga", 0.6667, 0.6667, 0.1702], ["Ga", 0.8333, 1.0, 0.1702], ["Ga", 0.6667, 0.1667, 0.1702], ["Ga", 0.8333, 0.5, 0.1702], ["Ga", 0.0, 0.8333, 0.1702], ["Ga", 1.0, 0.3333, 0.1702], ["N", 0.0, 0.5, 0.1842], ["N", 0.1667, 0.8333, 0.1842], ["N", 0.0, 0.0, 0.1842], ["N", 0.1667, 0.3333, 0.1842], ["N", 0.3333, 0.6667, 0.1842], ["N", 0.3333, 0.1667, 0.1842], ["N", 0.5, 0.5, 0.1842], ["N", 0.6667, 0.8333, 0.1842], ["N", 0.5, 0.0, 0.1842], ["N", 0.6667, 0.3333, 0.1842], ["N", 0.8333, 0.6667, 0.1842], ["N", 0.8333, 0.1667, 0.1842], ["Ga", 0.0, 0.5, 0.2269], ["Ga", 0.1667, 0.8333, 0.2269], ["Ga", 0.0, 0.0, 0.2269], ["Ga", 0.1667, 0.3333, 0.2269], ["Ga", 0.3333, 0.6667, 0.2269], ["Ga", 0.3333, 0.1667, 0.2269], ["Ga", 0.5, 0.5, 0.2269], ["Ga", 0.6667, 0.8333, 0.2269], ["Ga", 0.5, 0.0, 0.2269], ["Ga", 0.6667, 0.3333, 0.2269], ["Ga", 0.8333, 0.6667, 0.2269], ["Ga", 0.8333, 0.1667, 0.2269], ["N", 0.1667, 0.6667, 0.2409], ["N", 0.3333, 1.0, 0.2409], ["N", 0.1667, 0.1667, 0.2409], ["N", 0.3333, 0.5, 0.2409], ["N", 0.5, 0.8333, 0.2409], ["N", 0.5, 0.3333, 0.2409], ["N", 0.6667, 0.6667, 0.2409], ["N", 0.8333, 1.0, 0.2409], ["N", 0.6667, 0.1667, 0.2409], ["N", 0.8333, 0.5, 0.2409], ["N", 0.0, 0.8333, 0.2409], ["N", 1.0, 0.3333, 0.2409], ["H", 0.3333, 1.0, 0.2632], ["H", 0.1667, 0.1667, 0.2632], ["H", 0.3333, 0.5, 0.2632], ["H", 0.5, 0.8333, 0.2632], ["H", 0.6667, 0.6667, 0.2632], ["H", 0.6667, 0.1667, 0.2632], ["H", 0.8333, 0.5, 0.2632], ["H", 0.0, 0.8333, 0.2632], ["H", 1.0, 0.3333, 0.2632], ["O", 0.8589, 0.1569, 0.653], ["O", 0.6774, 0.9795, 0.7098], ["O", 0.7357, 0.5785, 0.7646], ["O", 0.5312, 0.4982, 0.6503], ["O", 0.6033, 0.7519, 0.8881], ["O", 0.3487, 0.7613, 0.7243], ["Dy", 0.5014, 0.1433, 0.6802], ["Dy", 0.0015, 0.1703, 0.9333], ["O", 0.3116, 0.9356, 0.6917], ["Dy", 0.027, 0.3175, 0.6795], ["O", 0.4878, 0.6213, 0.7006], ["O", 0.1431, 0.8075, 0.9594], ["Dy", 0.2898, 0.9964, 0.9398], ["O", 0.9502, 0.1842, 0.7562], ["O", 0.158, 0.1834, 0.895], ["O", 0.6665, 0.3145, 0.6534], ["O", 0.8271, 0.6744, 0.9642], ["Dy", 0.8625, 0.5366, 0.9385], ["O", 0.0168, 0.6412, 0.7814], ["Dy", 0.2223, 0.6906, 0.8058], ["Dy", 0.774, 0.745, 0.8647], ["O", 0.4527, 0.7238, 0.8121], ["O", 0.1817, 0.9413, 0.8965], ["Al", 0.5953, 0.2994, 0.8881], ["Dy", 0.185, 0.9838, 0.8154], ["Dy", 0.0726, 0.7241, 0.8765], ["O", 0.4836, 0.993, 0.958], ["Dy", 0.9053, 0.0608, 0.7975], ["O", 0.8737, 0.8102, 0.7022], ["O", 0.6685, 0.8436, 0.9592], ["Dy", 0.1262, 0.1521, 0.7423], ["O", 0.755, 0.3612, 0.905], ["O", 0.1542, 0.4797, 0.7113], ["O", 0.1423, 0.9601, 0.7352], ["O", 0.0274, 0.5463, 0.9037], ["O", 0.34, 0.9507, 0.7882], ["O", 0.8525, 0.3109, 0.7112], ["O", 0.4529, 0.511, 0.7742], ["O", 0.3381, 0.4144, 0.8423], ["Dy", 0.1696, 0.6795, 0.6847], ["Dy", 0.8156, 0.4907, 0.8053], ["Dy", 0.5431, 0.3833, 0.7497], ["O", 0.6267, 0.4445, 0.704], ["O", 0.3223, 0.1848, 0.9589], ["O", 0.6657, 0.8168, 0.6549], ["Dy", 0.39, 0.6363, 0.8658], ["O", 0.1697, 0.3465, 0.9559], ["Al", 0.0717, 0.006, 0.8839], ["O", 0.8044, 0.331, 0.7753], ["O", 0.1891, 0.5263, 0.8366], ["O", 0.6839, 0.3555, 0.9608], ["O", 0.6314, 0.2667, 0.852], ["O", 0.1911, 0.5205, 0.7731], ["Dy", 0.5458, 0.1322, 0.808], ["Dy", 0.9974, 0.4616, 0.7487], ["O", 0.4705, 0.1523, 0.9074], ["Dy", 0.4062, 0.9854, 0.873], ["Dy", 0.6595, 0.6897, 0.7915], ["O", 0.3329, 0.7717, 0.8937], ["Dy", 0.1275, 0.3259, 0.8655], ["O", 0.1552, 0.1633, 0.7924], ["Dy", 0.1234, 0.9623, 0.6815], ["O", 0.8747, 0.6985, 0.9006], ["O", 0.5282, 0.0023, 0.6531], ["O", 0.8982, 0.9716, 0.8957], ["O", 0.6221, 0.0218, 0.9025], ["Al", 0.5891, 0.8929, 0.8161], ["O", 0.9912, 0.9996, 0.9581], ["Dy", 0.5109, 0.8248, 0.9289], ["O", 0.9566, 0.1741, 0.8378], ["Dy", 0.4971, 0.8305, 0.6835], ["O", 0.2013, 0.3583, 0.6515], ["O", 0.3293, 0.3295, 0.7284], ["O", 0.2217, 0.826, 0.8407], ["Dy", 0.6698, 0.6456, 0.6828], ["O", 0.6612, 0.0134, 0.7868], ["O", 0.3248, 0.6849, 0.6541], ["Dy", 0.3607, 0.3718, 0.6795], ["O", 0.5632, 0.9899, 0.8424], ["O", 0.3675, 0.123, 0.8375], ["O", 0.8367, 0.1655, 0.9592], ["O", 0.332, 0.169, 0.6582], ["O", 0.9282, 0.2682, 0.8902], ["Dy", 0.9348, 0.7522, 0.7456], ["O", 0.7339, 0.8811, 0.8292], ["Dy", 0.1796, 0.5433, 0.9351], ["Dy", 0.8222, 0.8176, 0.9358], ["O", 0.0611, 0.1413, 0.6971], ["O", 0.9843, 0.9665, 0.6494], ["O", 0.8749, 0.8652, 0.7775], ["O", 0.9848, 0.6133, 0.716], ["O", 0.6898, 0.5884, 0.8284], ["Dy", 0.7327, 0.1392, 0.7436], ["O", 0.0003, 0.4896, 0.9624], ["O", 0.5293, 0.4121, 0.8867], ["O", 0.0144, 0.9051, 0.8507], ["O", 0.1025, 0.7893, 0.653], ["O", 0.3487, 0.69, 0.9601], ["Dy", 0.7736, 0.0501, 0.8695], ["O", 0.5244, 0.151, 0.7321], ["O", 0.9983, 0.4897, 0.6565], ["O", 0.9161, 0.5159, 0.8503], ["O", 0.4961, 0.5088, 0.9571], ["Al", 0.8986, 0.4114, 0.8814], ["Dy", 0.3445, 0.5669, 0.7368], ["Dy", 0.8171, 0.4486, 0.6864], ["O", 0.2799, 0.4799, 0.8998], ["Dy", 0.2544, 0.4018, 0.8], ["O", 0.5637, 0.3274, 0.7951], ["Dy", 0.5013, 0.369, 0.8388], ["Dy", 0.3367, 0.9455, 0.7398], ["Dy", 0.3769, 0.3614, 0.9264], ["Dy", 0.8444, 0.988, 0.6811], ["Dy", 0.6656, 0.1748, 0.9384]]}, "definitions": "The barrier for holes is the channel's valence edge less the insulator's, and that for electrons is the insulator's conduction edge less the channel's. By our own rule, the glass's valence edge passes over one filled level for every 20 anions, which in oxides usually puts it 0.2 to 0.7 eV under the highest, and with nitrogen can put it further. Its conduction edge passes over up to as many empty levels that are spread over fewer than ten atoms.", "run_times": ["r²SCAN and HSE06 on the channel's crystal in our DFT code (4 atoms): 11 s on 16 vCPUs (Intel Xeon).", "melt, quench and vibrations of the glass with PET-MAD, 6 runs (100 atoms): 1,409 to 1,731 s each on 4 vCPUs (AMD EPYC).", "r²SCAN relaxation of the glass in our DFT code, 6 runs (100 atoms): 188 to 590 s each on 16 vCPUs (Intel Xeon).", "levels of the glass in our DFT code, once with HSE06 and twice with dielectric-dependent PBE0, 6 runs (100 atoms): 332 to 655 s each on 16 vCPUs (Intel Xeon).", "melt and quench of the insulator on the channel with PET-MAD, 10 runs (282 atoms): 509 to 1,681 s each on 16 vCPUs (AMD EPYC, Intel Xeon).", "r²SCAN relaxation of the stack in our DFT code, 10 runs (372 atoms): 455 to 1,634 s each on 16 vCPUs (Intel Xeon)."]}